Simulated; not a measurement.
{"property": "binding of a point defect to a dislocation", "host": "SiC", "host_structure": "zinc-blende", "dislocation": "30° Shockley partial", "burgers_vector": "1/6⟨112⟩, 1.78 Å long", "line": "⟨110⟩", "glide_plane": "{111}", "core": "C core", "form": "glide set, with its core atoms paired along the line", "defect": "P in place of Si", "series": ["Substitutes for Si, and its vacancy, at the 30° Shockley partial (C core) in 3C-SiC, by defect", "P in place of Si at the dislocations of 3C-SiC, by dislocation"], "definition": "The defect's energy in the perfect crystal less that at its best place found at the core, each over the same cell without it, so that a positive value means attraction. The defect is defined by the atoms added and removed, and may take any shape. The main value has the Fermi level at the middle of each method's own gap, and on each side the charge that HSE06 makes stable there, among those found. The cores' own bands keep their filling.", "cell": "A periodic cell of 576 atoms, 12.3 Å long along the line, has two straight dislocations of opposite sign, joined by a ribbon of intrinsic stacking fault. Each lies 15 Å from the nearest other, and the cell was strained to cancel its mean stress, except along the line. The two cores are chemically unlike. One dislocation takes the defect.", "method": "Plane-wave PAW DFT in our DFT code, at 0 K, with no vibrations or spin–orbit coupling. Every run has a cutoff of 330 eV (the middle of its fade, and below the program's default for many elements) and Gaussian smearing of 0.01 eV. r²SCAN relaxed the structures, at its own lattice. The values in HSE06 and a dielectric-dependent r²SCAN hybrid (15.3% exact exchange, which is 1/ε∞ in r²SCAN) are single points on those. Each supercell's energy follows our DFT code's search for lower electronic states, magnetic ones included. The reference is a perfect supercell of 576 atoms with the same length along the line. Forces are under 0.02 eV/Å, at the k-point (¼, ¼, ¼). Charged cells have Kumagai and Oba's correction, with r²SCAN's static permittivity (a mean of 9.8), and the two cells are aligned by the potential at the atoms farthest from the cores. A charge counts only where our own test finds its carriers bound to the defect, and not spread through the cell or along a core. A carrier that only a hybrid's own relaxation would trap is missed.", "search": "At the core the learned potential PET-MAD made 67 relaxations, from unlike sites and from random leaps. At each charge of the main search another learned potential relaxed 47 starts. DFT relaxed 18 structures: the lowest of those and some sites picked for their strain or bonding, and at other charges its own lowest and some with a bond opened. The perfect crystal was searched likewise, with 3 in DFT.", "known_errors": "This kind of calculation missed its small check against measurements. In Si, r²SCAN binds neutral O 44% and neutral B 90% more strongly than measured, and neutral Au 53% more weakly, though measurements average over sites. A weaker check of sites, mostly against images of nitride alloys, passed with 9 of 10: in eight cases in GaN, AlN and diamond (four from one experiment) r²SCAN puts the solute on the observed side of the core, as its size alone would, and in GaN it picks the dislocation that gathers more Al, but not the one that gathers more Mg. Binding energies in other hosts, and the charge levels, are unchecked. In 15 repeats, a cell with 1.8 times the atoms changed r²SCAN's binding by 0.025 eV (3%) on average, and by up to 0.08 eV (20%) for a charged dopant in GaAs. In 5, a longer line changed it by 0.016 eV (1%) on average. In 29 random cases, two searches from different seeds, one twice as wide and neither with exchanges of atoms, gave main values within 0.05 eV in 25. For a vacancy and an interstitial in SiC they differed by 0.6 and 0.7 eV (19 and 66%). In 6 cases the energy at some charge differed by over 0.1 eV, so the other charges and the levels are less sure. On 67 bindings in 14 semiconductors, r²SCAN in VASP differed by 0.024 eV (2%) on average, and at most by 0.18 eV (43%), for Cu in InP. That leaves out five in which VASP ended in another spin state, and those in which it gave no value. In 58 tests of r²SCAN, PBEsol and RPBE on small cells, these settings gave forces within 0.5% of those at 600 eV with the default cores.", "charge": {"at_the_core": 1, "in_the_perfect_crystal": 1}, "binding_energy_eV": {"r²SCAN": 0.26, "HSE06": 0.27, "dielectric-dependent r²SCAN hybrid": 0.27}, "agreement": "All find attraction. They span 0.01 eV, or 4% of their mean size.", "by_charge": {"+1": {"r²SCAN at the core": "4 C at 1.76–1.82 Å, 0.0 μB", "r²SCAN in the perfect crystal": "4 C at 1.82 Å, 0.0 μB", "binding_eV": {"r²SCAN": 0.26, "HSE06": 0.27}}, "0": {"r²SCAN at the core": "4 C at 1.69–1.89 Å, 1.0 μB", "r²SCAN in the perfect crystal": "leaves electrons in a band"}, "−1": {"r²SCAN at the core": "4 C at 1.68–1.89 Å, 0.0 μB", "r²SCAN in the perfect crystal": "leaves electrons in a band"}, "−3": {"r²SCAN at the core": "leaves electrons in a band", "r²SCAN in the perfect crystal": "not calculated"}}, "charge_levels": {"about": "Transitions between the charges that count, in eV above the perfect crystal's valence edge, so with no shallow, hydrogen-like ones. HSE06 has only the charges that r²SCAN makes stable, or nearly so, in or near its gap, at the core or in the crystal. The core's are given only within the window in which the clean core stays neutral, as judged by the clean array's bands and by opening a bond to trap two carriers.", "r²SCAN": {"crystal's_gap": 1.72, "in_the_perfect_crystal": "none found", "window": [0.49, 1.72], "at_the_core": {"+1/0": 1.25, "0/−1": 1.53}, "binding_eV_with_the_Fermi_level_at_the_window's_ends": [0.26, 0.93]}, "HSE06": {"crystal's_gap": 2.23, "in_the_perfect_crystal": "none found", "window": [0.53, 2.23], "at_the_core": {"+1/−1": 1.93}, "binding_eV_with_the_Fermi_level_at_the_window's_ends": [0.27, 0.88]}}, "by_place": {"about": "r²SCAN's binding at each unlike place that it relaxed, with the charge +1 there and in the perfect crystal.", "columns": ["x from the core's middle (Å)", "y", "the clean site's volume (% over the crystal's)", "nearest atoms", "binding (eV)"], "rows": [[0.7, -4.8, -3.4, "4 C at 1.76–1.82 Å", 0.26], [4.1, 0.3, -1.9, "4 C at 1.76–1.84 Å", 0.23], [1.5, 0.2, -0.3, "4 C at 1.78–1.87 Å", 0.22], [-1.8, 0.3, 0.7, "4 C at 1.77–1.88 Å", 0.2], [-6.4, -7.3, 0.1, "4 C at 1.82–1.83 Å", -0.02, "between the dislocations"], [1.4, 0.2, 10.7, "4 C at 1.83–1.91 Å", -0.22]]}, "structures_in_r²SCAN": {"about": "Of the main states. Atoms are given in Å from the guest, with z along the line, and at the core y normal to {111}. The crystal's nearest neighbours are 1.89 Å apart. A Löwdin charge depends on its basis, and suits only a comparison of the two places.", "clean_core": {"period_ang": 6.16, "in_6.16_ang_of_line": {"rings_of_3_4_5_or_7_atoms": {"5": 3}, "atoms_without_their_four_usual_neighbours": {"C bonded to 1 C and 3 Si": 2}}, "shortest_and_longest_bonds_ang": {"Si–C": [1.81, 1.98], "C–C": [1.74, 1.74]}, "least_and_greatest_bond_angle_deg": [89, 128]}, "at_the_core": {"ang_from_the_core's_middle": 4.9, "side": "the extra half-plane's (compressed)", "clean_site's_Voronoi_volume_percent_over_the_crystal's": -3.4, "clean_site's_neighbours": {"C": 4}, "electron's_potential_energy_at_the_clean_site_over_the_far_atoms'_eV": 0.24, "nearest_atoms": "4 C at 1.76–1.82 Å", "ang_off_its_site": 0.01, "host_atoms_that_moved_over_0.3_bonds": 0, "Lowdin_charge_e": 1.32, "moment_added_to_the_cell_muB": 0.0, "charge_correction_eV": 0.09, "atoms": ["P 0.00 0.00 0.00", "C 0.01 1.76 -0.01", "C 0.85 -0.56 1.48", "C -1.72 -0.57 0.08", "C 0.84 -0.56 -1.52", "Si 2.65 0.08 1.44", "Si 0.88 -2.46 1.52", "Si -0.92 2.50 -1.44", "Si -1.77 -2.47 0.06", "Si -2.67 0.04 -1.44", "Si 0.88 -2.46 -1.56", "Si -0.90 2.50 1.49", "Si -0.05 0.08 -3.08", "Si -0.05 0.08 3.09", "Si 1.75 2.55 -0.14", "Si 2.65 0.08 -1.64", "Si -2.67 0.05 1.65"]}, "in_the_perfect_crystal": {"nearest_atoms": "4 C at 1.82 Å", "ang_off_its_site": 0.0, "host_atoms_that_moved_over_0.3_bonds": 0, "Lowdin_charge_e": 1.29, "moment_added_to_the_cell_muB": 0.0, "charge_correction_eV": 0.09, "atoms": ["P 0.00 0.00 0.00", "C -1.72 -0.61 0.00", "C 0.00 1.82 0.00", "C 0.86 -0.61 -1.49", "C 0.86 -0.61 1.49", "Si -2.67 0.01 1.56", "Si -2.67 0.01 -1.56", "Si -0.90 2.51 -1.56", "Si -0.90 2.51 1.56", "Si 2.68 0.01 -1.53", "Si 0.88 -2.53 -1.53", "Si 0.88 -2.53 1.53", "Si -1.77 -2.53 0.00", "Si 2.68 0.01 1.53", "Si 1.80 2.51 0.00", "Si -0.02 0.01 -3.09", "Si -0.02 0.01 3.09"]}}, "run_times": ["r²SCAN relaxation of the host alone in the dipole's cell, with a search for lower electronic states, in our DFT code (576 atoms): 290 s on 16 vCPUs (AMD EPYC).", "a search of a defect's sites and shapes, with the learned potential PET-MAD, 2 runs (576 atoms): 201 to 339 s each on 16 vCPUs (AMD EPYC, Intel Xeon).", "r²SCAN relaxation of the defect in the dipole's cell, with a search for lower electronic states, in our DFT code, 18 runs (576 atoms): 18 to 43 s each on one H100.", "relaxations with a learned potential, and not DFT, 7 runs (576 atoms): 5 to 12 s each on one shared H100.", "r²SCAN relaxation of the host after the guest has left, in the dipole's cell, with a search for lower electronic states, in our DFT code, 2 runs (576 atoms): 21 to 23 s each on one H100.", "HSE06 single point of the defect in the dipole's cell, with a search for lower electronic states, in our DFT code, 3 runs (576 atoms): 30 to 33 s each on one H100.", "HSE06 single point of the host alone in the dipole's cell, with a search for lower electronic states, in our DFT code (576 atoms): 27 s on one H200.", "r²SCAN relaxation of carriers that the clean core traps, in the dipole's cell, with a search for lower electronic states, in our DFT code, 2 runs (576 atoms): 24 to 25 s each on one H100.", "HSE06 single point of carriers that the clean core traps, in the dipole's cell, with a search for lower electronic states, in our DFT code (576 atoms): 36 s on one H100.", "dielectric-dependent r²SCAN hybrid single point of the defect in the dipole's cell, with a search for lower electronic states, in our DFT code (576 atoms): 39 s on one H100.", "dielectric-dependent r²SCAN hybrid single point of the host alone in the dipole's cell, with a search for lower electronic states, in our DFT code (576 atoms): 38 s on one H200.", "r²SCAN relaxation of the host alone in the perfect supercell, with a search for lower electronic states, in our DFT code (576 atoms): 245 s on 16 vCPUs (AMD EPYC).", "r²SCAN relaxation of the defect in the perfect supercell, with a search for lower electronic states, in our DFT code, 3 runs (576 atoms): 17 to 35 s each on one H100.", "HSE06 single point of the defect in the perfect supercell, with a search for lower electronic states, in our DFT code (576 atoms): 29 s on one H100.", "HSE06 single point of the host alone in the perfect supercell, with a search for lower electronic states, in our DFT code (576 atoms): 29 s on one H200.", "dielectric-dependent r²SCAN hybrid single point of the defect in the perfect supercell, with a search for lower electronic states, in our DFT code (576 atoms): 39 s on one H100.", "dielectric-dependent r²SCAN hybrid single point of the host alone in the perfect supercell, with a search for lower electronic states, in our DFT code (576 atoms): 36 s on one H200."]}